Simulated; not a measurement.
{"formula": "KBr", "space_group": "Fm-3m", "property": "the gap in a hybrid whose share of exact exchange follows the crystal's screening", "method": {"name": "a dielectric-dependent hybrid, starting from the crystal as relaxed in r²SCAN+rVV10", "program": "dft", "run_in": "DD-r²SCANH with spin–orbit coupling", "in_general": "DD-r²SCANH is r²SCAN with a share 1/ε∞ of exact exchange at every range. Elements beyond Ni bring spin–orbit coupling, except beside some lanthanides. Zero-point motion, narrowing wide gaps by up to 1 eV, is omitted. Allowing for both, over 39 solids (Riemelmoser et al., 2026, Nat. Commun. 17, 8323) its mean error was 0.1 eV for gaps under 4.5 eV and 0.4 above. HSE06 rivals it only below 2 eV. The DFT code gives the permittivity and the levels, and our own scripts find the band edges among them.", "caveats": ["This hybrid has no fitted number, but its authors chose r²SCAN as its base by agreement with measured band gaps, and this crystal may have been among those compared."]}, "notes": ["That share is the inverse of the electronic permittivity, which by perturbation theory in r²SCAN is 2.48."], "values": {"band_gap_by_DD-r²SCANH_in_eV": 7.53, "excess_of_the_least_direct_gap_over_the_band_gap_by_DD-r²SCANH_in_eV": 0, "electronic_permittivity_by_r²SCAN": 2.48}, "structure": {"cell": {"a": 6.54}, "sites": [["K", "4a", 0, 0, 0], ["Br", "4b", 0.5, 0.5, 0.5]], "relaxed_in": "r²SCAN+rVV10", "starting_structure": "a measured one from the Crystallography Open Database"}, "notes_on_the_results": {"notes": ["The DFT code calculated the crystal as relaxed in r²SCAN+rVV10, with no atom moved, in the dielectric-dependent hybrid DD-r²SCANH, which here is r²SCAN with 40.3% exact exchange at every range.", "Band gap in DD-r²SCANH, with spin–orbit coupling: 7.53 eV, direct, at Γ. Without the coupling the band gap is 7.71 eV."]}, "run_times": {"this_calculation": ["r²SCAN DFPT permittivity and Born charges with their ground state (2 atoms, 5×5×5 k-mesh, 6×6×6 k-mesh for the field's response in a reduced basis): 12 s on 4 vCPUs (Intel Xeon).", "r²SCAN-based global hybrid single point (2 atoms, 4×4×4 k-mesh): 29 s on 16 vCPUs (Intel Xeon).", "r²SCAN+SOC single point with band energies (2 atoms, 5×5×5 k-mesh, with a search for the band edges over many further k-points): 4 s on 4 vCPUs (Intel Xeon).", "r²SCAN-based global hybrid+SOC single point (2 atoms, 4×4×4 k-mesh): 6 s on 16 vCPUs (Intel Xeon).", "Together these used 10 vCPU-minutes."]}}